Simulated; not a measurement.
{"formula": "NaRh2O4", "space_group": "Pnma", "property": "relaxed structure and formation energy", "method": {"name": "r²SCAN", "program": "dft", "known_error": "On oxides and halides in our tests, it missed measured formation enthalpies by 0.07 eV per atom and volumes by 1% on average. Its competing phases and elements may have used any of our builds. Put on one zero, their energies agreed within 0.13 meV per atom in nine of ten, but about one magnetic run in fifty ended in another state."}, "notes": ["A learned potential took the relaxation's first steps, and DFT finished it. No distortion of lower symmetry was looked for, except any that an order of spins or orbitals brings, so the crystal may be unstable against one.", "The hull is built from a list of measured and predicted phases of these elements, in the same method. Most of those were relaxed by a learned potential and then loosely by DFT, which in a few left the potential's cell as it was.", "In our tests the cohesive energies of 22 transition metals missed by 0.4 eV per atom on average, and a compound carries its elements' errors in proportion.", "A label such as Rh1 counts that element's sites, in the structure's order.", "The formation energy is relative to bcc Na, fcc Rh and O₂ molecules.", "Without a U, r²SCAN can turn an insulating oxide or halide with moments into a metal.", "r²SCAN can give a metal moments that are too large, or that the real one lacks, and can choose the wrong order."], "caution": "Some of these results are doubtful; see the notes after them.", "structure": {"cell": {"a": 8.992, "b": 3.053, "c": 10.681}, "sites": [["Na", "4c", 0.2379, 0.25, 0.1563], ["Rh", "4c", 0.0563, 0.25, 0.383], ["Rh", "4c", 0.0869, 0.25, 0.8975], ["O", "4c", 0.0829, 0.25, 0.5704], ["O", "4c", 0.3028, 0.25, 0.8377], ["O", "4c", 0.3829, 0.25, 0.521], ["O", "4c", 0.4683, 0.25, 0.2882]], "relaxed_in": "r²SCAN", "before_relaxation": {"source": "a measured one from the Crystallography Open Database", "space_group": "Pnma", "cell": {"a": 9.003, "b": 3.046, "c": 10.727}, "sites": [["Na", "4c", 0.2371, 0.25, 0.1577], ["Rh", "4c", 0.0569, 0.25, 0.3838], ["Rh", "4c", 0.0863, 0.25, 0.8971], ["O", "4c", 0.0822, 0.25, 0.5705], ["O", "4c", 0.3018, 0.25, 0.8421], ["O", "4c", 0.3834, 0.25, 0.5203], ["O", "4c", 0.4681, 0.25, 0.2862]]}}, "values": {"formation_energy_eV_per_atom": -1.208, "energy_above_hull_meV_per_atom": 0, "cohesive_energy_eV_per_atom": 4.54, "band_gap_eV": 0.0, "states_at_fermi_level_per_eV_per_atom": 0.18, "unenhanced_sommerfeld_coefficient_mJ_per_K2_per_mol_of_atoms": 0.41, "density_g_per_cm3": 6.63, "volume_Å3_per_atom": 10.47, "magnetic_order": "ferromagnetic", "kind_of_order_is_decided_in_this_method": false, "net_moment_μB_per_formula_unit": 0.99, "dimensions_of_bonding": 3, "is_polar": false, "nearest_neighbours_Å": {"Rh–O": 1.99, "Na–O": 2.37}, "neighbours": {"Na": "8 O at 2.37 to 2.51 Å", "Rh1 and Rh2": "6 O at 1.99 to 2.04 Å [RhO₆ octahedron, angles 80 to 101°]", "O1, O2 and O3": "3 Rh at 2.02 to 2.04 Å and 2 Na at 2.37 to 2.49 Å", "O4": "3 Rh at 1.99 Å and 2 Na at 2.50 and 2.51 Å"}, "shortest_distances_of_other_pairs_Å": {"Na–Rh": 2.89, "Na–Na": 3.05, "Rh–Rh": 3.05}, "lowest_mixture_of_other_formulas": [{"formula": "NaRhO2", "space_group": "R-3m", "share_of_atoms": 0.571, "formation_energy_eV_per_atom": -1.351, "structure_is_from": "the Materials Project"}, {"formula": "RhO2", "space_group": "P4_2/mnm", "share_of_atoms": 0.429, "formation_energy_eV_per_atom": -0.956, "structure_is_from": "the Materials Project"}], "energy_above_that_mixture_meV_per_atom": -26}, "measured": ["Measured at an unlisted temperature: a = 9.003 Å, b = 3.046 Å and c = 10.727 Å (Yamaura et al., Chemistry of Materials, 2004; COD 4000540). The relaxed volume is 0.3% smaller. In the measured cell, the relaxed fractional coordinates put every atom within 0.05 Å of its measured place.", "Measurements find no magnetic order, down to 1.8 K, by magnetic susceptibility and specific heat, on a polycrystal (Yamaura et al., arXiv:cond-mat/0410742, 2004).", "Measured: volume 10.51 Å³/atom (diffraction)."], "notes_on_the_results": {"notes": ["The states at the Fermi level are averaged over about 0.1 eV. Its bands overlap so little that this average may be what gives it most of them, so they and the Sommerfeld coefficient are only rough.", "Through its 8 O, Na shares faces with 2 Na and 2 Rh, edges with 5 Rh, and corners with 2 Na and 8 Rh. Through its 6 O, Rh1 shares faces with 2 Na, edges with 4 Rh, and corners with 6 Na and 4 Rh (Rh–O–Rh 121 to 130°). Through its 6 O, Rh2 shares edges with 5 Na and 4 Rh, and corners with 2 Na and 4 Rh (Rh–O–Rh 121 to 130°).", "Learned potentials relaxed some other structures of this formula and put them higher, and DFT didn't calculate them, so one may still be lower. The nearest is in space group Pmmn, and is estimated to lie about 55 meV per atom higher.", "The relaxed crystal is itself among the listed phases, one from the Materials Project, and the Materials Project or the COD lists a sample in its space group.", "The magnetic order is undecided, since the lowest states are too close to rank with confidence.", "It has no gap, as the valence and conduction bands overlap, by at least 0.03 eV."]}, "run_times": {"relaxation_and_ground_state": ["The learned potential PET-MAD, first guess at the structure, which DFT may not use (28 atoms): 12 s on 4 vCPUs (AMD EPYC).", "r²SCAN single point, 2 runs (28 atoms): 19 s (108 k-points, light settings) and 27 s (40 k-points, spin-polarised) on 4 vCPUs (AMD EPYC).", "r²SCAN single point, 58 runs (spin-polarised): from 13 s (28 atoms, 108 k-points, light settings) to 70 s (28 atoms, 324 k-points) on 16 vCPUs (AMD EPYC), summing to 25 min.", "r²SCAN relaxation, 5 runs (spin-polarised): from 33 s (28 atoms, 144 k-points, 6 steps) to 1.9 min (28 atoms, 324 k-points, 4 steps) on 16 vCPUs (AMD EPYC), summing to 5.0 min.", "r²SCAN single point with band energies, 4 runs (28 atoms, 324 k-points, spin-polarised): from 29 s (bands at 4 k-points) to 59 s (bands at 158 k-points) on 16 vCPUs (AMD EPYC), summing to 2.8 min.", "Together these used 8.8 vCPU-hours."]}}